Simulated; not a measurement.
{"formula": "Pd8Cu2Ag", "space_group": "C2/m", "property": "plasma frequency and Fermi velocity", "method": {"name": "r²SCAN", "program": "The DFT code and BoltzTraP2 26.3.1", "known_error": "In our tests on 28 metals, its plasma frequencies missed the measured ones by 13% in the median and were mostly too high, most of all in the magnets Fe and FeSn, at 1.7 and 2.6 times the measured."}, "notes": ["BoltzTraP2 interpolated the bands from 7676 irreducible k-points. The sums over the Fermi surface are at 300 K, without spin–orbit coupling. The plasma frequency is Drude's, unscreened. All electrons are taken to have one mean free path λ, which isn't calculated. Correlations that make electrons heavier are left out.", "These are the figures of the magnetic order that is given, and can change much with that order."], "caution": "The crystal's structure or ground state is in some doubt; see the notes after the results.", "values": {"plasma_frequency_eV": 4.07, "rms_fermi_velocity_1e5_m_per_s": 2.88, "resistivity_times_mean_free_path_1e-16_ohm_m2": 11.5, "lowest_plasma_frequency_eV": 3.55, "highest_plasma_frequency_eV": 4.39, "resistivity_times_mean_free_path_along_best_axis_1e-16_ohm_m2": 9.23, "resistivity_times_mean_free_path_along_worst_axis_1e-16_ohm_m2": 14.5, "spin_polarisation_of_current_percent": 11}, "structure": {"cell": {"a": 13.965, "b": 3.843, "c": 6.219, "beta": 106.42}, "sites": [["Pd", "4i", 0.097, 0, 0.4615], ["Pd", "4i", 0.184, 0, 0.9137], ["Pd", "4i", 0.3573, 0, 0.8001], ["Pd", "4i", 0.4508, 0, 0.2745], ["Cu", "4i", 0.2719, 0, 0.3638], ["Ag", "2a", 0, 0, 0]], "relaxed_in": "r²SCAN", "starting_structure": "a calculated one from the Alexandria database"}, "ground_state": {"method": "r²SCAN", "program": "dft", "energy_above_hull_meV_per_atom": 15, "magnetic_order": "ferromagnetic", "kind_of_order_is_decided_in_this_method": false}, "notes_on_the_results": {"notes": ["The plasma frequency is 4.39 eV along b, 4.22 at 28° from [101] and 3.55 at 16° from [10−1], with a root mean square of 4.07.", "The resistivity times λ is 9.23 × 10⁻¹⁶ Ω m² along b, 12.0 at 20° from the normal to the ab plane and 14.5 along [10−1], with a harmonic mean of 11.5.", "The mean plasma frequency is 3.04 eV for the majority spin and 2.71 eV for the minority spin, which add in squares. In these sums the two spins have 0.49 and 0.62 states per eV and atom, with root-mean-square velocities of 3.23 and 2.57 × 10⁵ m/s. With one relaxation time, the current's spin polarisation is 11%, in favour of the majority spin.", "The remaining notes are on the crystal's structure and ground state.", "The magnetic order is undecided, since the lowest states are too close to rank with confidence. DFT often gives a metal weak moments that the real one lacks, so this one's may not be real."]}, "run_times": {"this_property": ["r²SCAN single point with band energies, 37 runs (11 atoms, 600 k-points, spin-polarised): from 33 s (bands at 383 k-points) to 1.7 min (bands at 320 k-points) on 16 vCPUs, summing to 33 min.", "BoltzTraP2, band interpolation and Boltzmann transport, 4 runs (11 atoms, 20 bands): from 17 s (128 irreducible k-points) to 63 s (2,799 irreducible k-points) on 4 vCPUs (Intel Xeon), summing to 2.1 min.", "BoltzTraP2, band interpolation and Boltzmann transport (11 atoms, 20 bands, 7,676 irreducible k-points): 3.9 min on 32 vCPUs (AMD EPYC).", "Together these used 11 vCPU-hours."]}}